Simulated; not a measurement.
{"formula": "Sc4Co2Ru", "space_group": "R-3m", "property": "plasma frequency and Fermi velocity", "method": {"name": "r²SCAN", "program": "The DFT code and BoltzTraP2 26.3.1", "known_error": "In our tests on 28 metals, its plasma frequencies missed the measured ones by 13% in the median and were mostly too high, most of all in the magnets Fe and FeSn, at 1.7 and 2.6 times the measured."}, "notes": ["BoltzTraP2 interpolated the bands from 1909 irreducible k-points. The sums over the Fermi surface are at 300 K, without spin–orbit coupling. The plasma frequency is Drude's, unscreened. All electrons are taken to have one mean free path λ, which isn't calculated. Correlations that make electrons heavier are left out.", "These are the figures of the magnetic order that is given, and can change much with that order.", "The remaining notes are on the crystal's structure and ground state.", "r²SCAN puts the magnetic metals Cr, Fe and Co too low in energy beside many of their compounds, so one that has been made can seem unstable, most of all where that element is among its competing phases."], "caution": "The crystal's structure or ground state is in some doubt; see the notes after the results.", "values": {"plasma_frequency_eV": 2.41, "rms_fermi_velocity_1e5_m_per_s": 2.19, "resistivity_times_mean_free_path_1e-16_ohm_m2": 20.5, "lowest_plasma_frequency_eV": 1.79, "highest_plasma_frequency_eV": 2.67, "resistivity_times_mean_free_path_along_best_axis_1e-16_ohm_m2": 16.9, "resistivity_times_mean_free_path_along_worst_axis_1e-16_ohm_m2": 36.3}, "structure": {"cell": {"a": 4.462, "c": 21.262}, "sites": [["Sc", "6c", 0, 0, 0.1263], ["Sc", "6c", 0, 0, 0.3782], ["Co", "6c", 0, 0, 0.2532], ["Ru", "3a", 0, 0, 0]], "relaxed_in": "r²SCAN", "starting_structure": "a calculated one from the Alexandria database"}, "ground_state": {"method": "r²SCAN", "program": "dft", "energy_above_hull_meV_per_atom": 169, "magnetic_order": "antiferromagnetic", "kind_of_order_is_decided_in_this_method": false}, "notes_on_the_results": {"notes": ["The plasma frequency is 2.67 eV in the ab plane and 1.79 along c, with a root mean square of 2.41. On their own k-mesh, these sums have 0.81 states per eV and atom at the Fermi level.", "The resistivity times λ is 16.9 × 10⁻¹⁶ Ω m² in the ab plane and 36.3 along c, with a harmonic mean of 20.5.", "The remaining notes are on the crystal's structure and ground state.", "The magnetic order is undecided, since the lowest states are too close to rank with confidence. Only some starts reach its moments, and DFT often gives such a metal moments that the real one lacks, so this one's may not be real."]}, "run_times": {"this_property": ["r²SCAN single point with band energies, 13 runs (14 atoms, 432 k-points, spin-polarised): from 26 s (bands at 48 k-points) to 83 s (bands at 477 k-points) on 16 vCPUs, summing to 12 min.", "BoltzTraP2, band interpolation and Boltzmann transport, 5 runs (14 atoms, 18 bands): from 4 s (48 irreducible k-points) to 26 s (1,909 irreducible k-points) on 4 vCPUs (Intel Xeon), summing to 48 s.", "Together these used 3.3 vCPU-hours."]}}